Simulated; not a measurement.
{"formula": "K3MoO4", "space_group": "Pmn2_1", "property": "effective masses", "method": {"name": "r²SCAN+U without spin–orbit coupling or phonons, as the bare bands' conductivity masses, averaged over each edge's carriers at 300 K", "program": "The DFT code and BoltzTraP2 26.3.1"}, "notes": ["A carrier's mass is the harmonic mean over directions.", "The distance to the next band is the least at one k-point, among the states within 0.1 eV of the edge.", "A density-of-states mass is that of one band with both spins which would hold as many carriers.", "The moments are held in their order, which a real crystal may have lost at 300 K. Another order, even of nearly the same energy, can halve or double a heavy mass.", "These masses can depend strongly on the U, and with the same U two codes differed by a quarter in one of our tests. Real carriers in such a crystal may hop as small polarons, which are left out.", "Coordinates of k are in the reciprocal axes of the conventional cell.", "The remaining notes are on the crystal's structure and ground state.", "The gap in r²SCAN+U may be too narrow, but a U on Mo or W can also open a gap in a crystal that is really a metal.", "r²SCAN+U can choose the wrong magnetic order, or give one to a crystal that really has none.", "A U can give moments to a compound with one d electron that really has none, as it does the metal SrVO₃, and VO₂, whose ions really pair."], "caution": "Some of these results are doubtful; see the notes after them.", "structure": {"cell": {"a": 8.412, "b": 6.649, "c": 6.018}, "sites": [["K", "2a", 0, 0.1473, 0], ["K", "4b", 0.2395, 0.3258, 0.4846], ["Mo", "2a", 0, 0.8204, 0.4652], ["O", "2a", 0, 0.0827, 0.5629], ["O", "2a", 0, 0.7735, 0.1652], ["O", "4b", 0.1947, 0.719, 0.5492]], "relaxed_in": "r²SCAN+U (U = 2.7 eV on Mo)", "starting_structure": "a calculated one from the Alexandria database"}, "values": {"electron_mass_mₑ": 0.77, "electron_masses_by_direction_mₑ": {"along c": 0.73, "along a": 0.79, "along b": 0.8}, "electron_density_of_states_mass_mₑ": 0.48, "effective_density_of_conduction_states_at_300_K_per_cm3": 8.4e+18, "conduction_bottom_at": "Γ", "distance_to_the_next_conduction_band_of_its_spin_eV": 0.99, "distance_to_the_conduction_bottom_of_the_other_spin_eV": 0.23, "hole_mass_mₑ": 13, "hole_masses_by_direction_mₑ": {"along a": 8.3, "along b": 13, "along c": 39}, "hole_density_of_states_mass_mₑ": 9.8, "effective_density_of_valence_states_at_300_K_per_cm3": 7.7e+20, "valence_top_at": "near k = (0.42, 0, 0)", "distance_to_the_next_valence_band_of_its_spin_eV": 0.0, "distance_to_the_valence_top_of_the_other_spin_eV": "over 3"}, "ground_state": {"method": "r²SCAN+U", "program": "dft", "energy_above_hull_meV_per_atom": 33, "magnetic_order": "ferromagnetic", "kind_of_order_is_decided_in_this_method": false}, "notes_on_the_results": {"notes": ["Holes, whose edge lies at a point near k = (0.42, 0, 0): 8.29 mₑ along a, 13.1 along b and 38.9 along c, with a harmonic mean of 13.5. Their density-of-states mass, that of one band with both spins which would hold as many carriers as all their valleys do, is 9.80 mₑ. At the edge's own wavevector, the next band of its spin lies 0.02 eV lower. Among the states within 0.1 eV of the edge, that vertical distance falls to zero. The other spin's edge lies about 3.04 eV lower.", "The remaining notes are on the crystal's structure and ground state.", "The lowest calculated mixture of competing phases rests on the fitted energy of Mo, with which that metal's compounds are usually off by 0.1 eV for each of its atoms, and seldom by over 0.3. Alloys and other metal-rich compounds of Mo are left out in r²SCAN+U, and one of them might lower the mixture.", "The magnetic order is undecided, since the lowest states are too close to rank with confidence.", "The gap depends on the order: in r²SCAN+U and on the same k-points, another state, with opposed spins and no net moment, has a gap that is 0.13 eV wider."], "on_the_method": {"known_error": "We have no test on magnets or on bands as narrow as its holes', whose masses depend strongly on the functional and the U, and whose real carriers often hop as small polarons."}}, "run_times": {"this_property": ["r²SCAN+U single point with band energies, 6 runs (16 atoms, 108 k-points, spin-polarised): from 42 s (bands at 180 k-points) to 1.8 min (bands at 320 k-points) on 16 vCPUs (Intel Xeon), summing to 7.1 min.", "BoltzTraP2, band interpolation and Boltzmann transport (16 atoms, 4 bands, 485 irreducible k-points): 4 s on 4 vCPUs (Intel Xeon).", "Together these used 1.9 vCPU-hours."]}}